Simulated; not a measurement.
{"formula": "Ag2MgSnS4", "space_group": "I-4", "property": "Raman spectrum", "method": {"name": "harmonic modes at Γ, from force constants, Born charges and Raman tensors by perturbation theory in r²SCAN, with Placzek's formula for a powder's areas at 532 nm and 300 K, off resonance", "program": "The DFT code, with our own scripts for the modes, their symmetries and their areas", "known_error": "In our tests on 40 insulators, half of 110 measured Raman lines were met within 1.4%, and nine in ten within 7%; the line of largest area was the one that is measured strongest in 8 of 10 crystals (whose spectra we took from memory), and no efficiency was set against a measured one."}, "notes": ["Strongest means of largest area. Widths aren't calculated, and a narrow line may stand taller.", "Only a few kinds of bond are examined in naming a mode's motion, so it may also stretch others.", "The values leave out spin–orbit coupling.", "The remaining notes are on the crystal's structure and ground state.", "r²SCAN puts Cu's and Ag's filled d levels too high, so such a compound's gap is typically 0.6 to 1.1 eV too narrow, and can close."], "caution": "Some of these results are doubtful; see the notes after them.", "structure": {"cell": {"a": 5.84, "c": 11.214}, "sites": [["Ag", "2a", 0, 0, 0], ["Ag", "2c", 0, 0.5, 0.25], ["Mg", "2b", 0, 0, 0.5], ["Sn", "2d", 0, 0.5, 0.75], ["S", "8g", 0.2306, 0.254, 0.6254]], "relaxed_in": "r²SCAN", "starting_structure": "a calculated one from the Alexandria database"}, "values": {"lines_allowed_by_symmetry": 15, "strongest_line_cm-1": 333, "strongest_line_percent_of_area": 42, "strongest_line_efficiency_1e-9_per_cm_per_sr": 5300, "total_efficiency_1e-9_per_cm_per_sr": 13000, "lines": [{"frequency_cm-1": 32, "symmetry": "E", "area_percent_of_strongest": null, "kinetic_energy_and_motion": "Ag 82%"}, {"frequency_cm-1": 54, "symmetry": "B", "area_percent_of_strongest": 5, "kinetic_energy_and_motion": "Ag 79%, Sn 16%"}, {"frequency_cm-1": 63, "symmetry": "B", "area_percent_of_strongest": 5, "kinetic_energy_and_motion": "Ag 59%, Sn 16%"}, {"frequency_cm-1": 88, "symmetry": "E", "area_percent_of_strongest": 7, "kinetic_energy_and_motion": "Ag 44%, Sn 33%, S 16%"}, {"frequency_cm-1": 153, "symmetry": "E", "area_percent_of_strongest": 20, "kinetic_energy_and_motion": "S 40%, Mg 26%, Ag 18%"}, {"frequency_cm-1": 184, "symmetry": "B", "area_percent_of_strongest": 16, "kinetic_energy_and_motion": "S 53%, Sn 24%"}, {"frequency_cm-1": 210, "symmetry": "B", "area_percent_of_strongest": 7, "kinetic_energy_and_motion": "S 73%, Mg 19%"}, {"frequency_cm-1": 211, "symmetry": "E", "area_percent_of_strongest": 15, "kinetic_energy_and_motion": "S 86%"}, {"frequency_cm-1": 233, "symmetry": "A", "area_percent_of_strongest": 4, "kinetic_energy_and_motion": "S 100%"}, {"frequency_cm-1": 254, "symmetry": "A", "area_percent_of_strongest": 45, "kinetic_energy_and_motion": "S 100%"}, {"frequency_cm-1": 319, "symmetry": "E", "area_percent_of_strongest": 2, "kinetic_energy_and_motion": "S 53%, Mg 33%"}, {"frequency_cm-1": 324, "symmetry": "B", "area_percent_of_strongest": 4, "kinetic_energy_and_motion": "S 59%, Mg 29%"}, {"frequency_cm-1": 333, "symmetry": "A", "area_percent_of_strongest": 100, "kinetic_energy_and_motion": "S 100%; stretches Sn–S"}, {"frequency_cm-1": 349, "symmetry": "E", "area_percent_of_strongest": 5, "kinetic_energy_and_motion": "S 66%, Mg 27%; stretches Mg–S and Sn–S"}, {"frequency_cm-1": 349, "symmetry": "B", "area_percent_of_strongest": 2, "kinetic_energy_and_motion": "S 70%, Mg 22%; stretches Mg–S and Sn–S"}], "optical_modes_by_where_symmetry_allows_them": {"Raman": "3A", "Raman and infrared": "6B + 6E"}, "mean_electronic_permittivity": 5.87}, "ground_state": {"method": "r²SCAN", "program": "dft", "energy_above_hull_meV_per_atom": 5, "magnetic_order": "none"}, "notes_on_the_results": {"notes": ["Its lines under 50 cm⁻¹ aren't counted among the strongest, in the shares or in the efficiencies. They lie close to the laser's own line, and their areas go nearly as the inverse square of an unsure frequency. As calculated, and in percent of the strongest line above 50 cm⁻¹, the area is under 1 at 32 cm⁻¹.", "In the vibration at 333 cm⁻¹, with the largest move of an atom taken as 0.1 Å, the first-order changes of length include +0.10 Å for Sn–S (2.41 Å long), −0.06 Å for Mg–S (2.45 Å long) and −0.02 Å for Ag–S (2.55 to 2.57 Å long).", "With a least direct gap of only 1.26 eV in r²SCAN, the Raman strengths are rough, and in our test a gap of 1.2 eV gave ZnO the wrong strongest line. They grow fast as a gap narrows, so any error in the gap shows in them, and a laser of 2.33 eV that is near the real gap, or above it, gives other strengths, by resonance.", "Polar modes are given at their transverse frequencies, with only the Raman area that is scattered within about 15 cm⁻¹ of those. Their longitudinal and oblique waves scatter at other frequencies, up to 384 cm⁻¹, and are left out of the lines, the total and the shares.", "A separate calculation of its harmonic spectrum, by frozen waves, found no imaginary mode at its own wavevectors."]}, "run_times": {"this_property": ["r²SCAN DFPT Γ-point phonons, permittivity and Born charges with their ground state (8 atoms, 128 k-points, further k-points of its own for the field's response): 54 s on 16 vCPUs (AMD EPYC).", "r²SCAN DFPT Raman tensors and χ⁽²⁾ with their ground state (8 atoms, 4×4×4 k-mesh, 8×8×8 k-mesh for the density and further k-points of its own for the field's response): 3.9 min on 16 vCPUs (AMD EPYC).", "Together these used 76 vCPU-minutes."]}}